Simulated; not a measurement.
{"formula": "V6O11", "space_group": "P-1", "property": "surface energy and work function", "of": {"face": "(1 0 2)", "termination": "half a plane of O, with half a plane of O at 0.31 Å and 2 O at 0.73 Å beneath it as cut"}, "method": {"name": "r²SCAN on a slab", "program": "dft", "known_error": "In our r²SCAN tests on four faces of Fe and Ni, work functions were 0.25 to 1.0 eV too low, and Fe's mean surface energy matched measurement; other magnets' are untested."}, "notes": ["The slab was started in the crystal's magnetic order, and no other was tried at the face.", "The surface stress is rough: in our test on one face of a metal, it went from 0.8 to 1.9 N/m with the mesh and the thickness.", "The moments are sizes, for each element's outermost atoms, however deep those lie. Each is within a sphere whose radius is about 0.4 of its atom's shortest bond, so a change in that bond at the face changes the value by that alone.", "The cut isn't flat, but goes round some atoms.", "The cut breaks 11.3 V–O (1.72 to 1.99 Å) bonds per nm², for the two new faces together.", "The slab's atoms weren't shaken in DFT, so any distortion that orders the orbitals at the face may have been missed. In our tests with a U on six faces whose ions have a choice of orbitals, shaking lowered two surface energies, by 12 and 23%.", "The slab is bare and stoichiometric. A learned potential (PET-OMat) chose its cut and starting positions, from which r²SCAN relaxed it, with its middle held. A reconstruction may have been missed, and no other thickness was tried.", "The remaining notes are on the crystal's structure and ground state.", "Without a U, r²SCAN can turn an insulating oxide or halide with moments into a metal.", "r²SCAN can give a metal moments that are too large, or that the real one lacks, and can choose the wrong order."], "caution": "Some of these results are doubtful; see the notes after them.", "values": {"surface_energy_J_per_m2": 1.1, "work_function_eV": 4.96, "tensile_surface_stress_averaged_over_directions_N_per_m": -0.4, "outer_atoms_move_out_from_slab_middle_A": {"O": -0.01}, "moment_within_spheres_of_topmost_atoms_μB": {"V": {"least": 0.71, "greatest": 1.34}}, "their_moment_within_spheres_in_the_crystal_μB": {"V": 0.98}}, "structure": {"cell": {"a": 5.475, "b": 6.964, "c": 9.569, "alpha": 89.76, "beta": 79.42, "gamma": 71.17}, "sites": [["V", "2i", 0.1789, 0.2991, 0.0638], ["V", "2i", 0.1902, 0.7977, 0.061], ["V", "2i", 0.2484, 0.3557, 0.4106], ["V", "2i", 0.2137, 0.865, 0.4149], ["V", "2i", 0.312, 0.9315, 0.7553], ["V", "2i", 0.2987, 0.4249, 0.7487], ["O", "2i", 0.0092, 0.5965, 0.1086], ["O", "2i", 0.0458, 0.9228, 0.2444], ["O", "2i", 0.1044, 0.1461, 0.4701], ["O", "2i", 0.1223, 0.4814, 0.6091], ["O", "2i", 0.1887, 0.7013, 0.8551], ["O", "2i", 0.2134, 0.0405, 0.9672], ["O", "2i", 0.3341, 0.2428, 0.2135], ["O", "2i", 0.3658, 0.5802, 0.3473], ["O", "2i", 0.3989, 0.8029, 0.5742], ["O", "2i", 0.4453, 0.1371, 0.7032], ["O", "2i", 0.4837, 0.321, 0.9319]], "relaxed_in": "r²SCAN", "starting_structure": "a calculated one from the Materials Project", "slab": {"atoms": 102, "thickness_A": 11.5, "surface_cell": {"a": 6.96, "b": 13.15, "gamma": 105.4}}}, "ground_state": {"method": "r²SCAN", "program": "dft", "energy_above_hull_meV_per_atom": 0, "magnetic_order": "ferromagnetic"}, "notes_on_the_results": {"notes": ["In r²SCAN+U (U = 1 eV on V) the crystal has a gap of 0.39 eV. Here it's relaxed and cut without the U, which our slabs keep only for closed shells, or for magnets with a clear gap. The slab's d or f electrons may still have settled in other orbitals than the crystal's, which isn't checked directly.", "Another cut of this face gives 1.14 J/m².", "The remaining notes are on the crystal's structure and ground state.", "Learned potentials relaxed some other structures of this formula and put them higher, and DFT didn't calculate them, so one may still be lower."]}, "run_times": {"this_property": ["The learned potential PET-OMat, first guess at the structure, which DFT may not use (34 atoms): 13 s on 4 vCPUs (AMD EPYC).", "The learned potential PET-OMat, screening and relaxations of candidate slabs, 5 runs: from 8 s (at most 96 atoms) to 8.6 min (at most 165 atoms, 9 faces) on 16 vCPUs (AMD EPYC), summing to 15 min.", "r²SCAN relaxation in a fixed cell, 4 runs (spin-polarised, cell with vacuum): from 4.0 min (68 atoms, 42 k-points, 7 steps) to 14 min (136 atoms, 18 k-points, 11 steps) on 16 vCPUs (AMD EPYC), summing to 31 min.", "r²SCAN relaxation in a fixed cell (136 atoms, 18 k-points, spin-polarised, cell with vacuum, 8 steps): 7.2 min on 32 vCPUs (AMD EPYC).", "r²SCAN single point, 3 runs (spin-polarised): from 3.8 min (34 atoms, 736 k-points) to 7.8 min (136 atoms, 32 k-points, cell with vacuum) on 32 vCPUs (AMD EPYC), summing to 17 min.", "r²SCAN single point, 5 runs (spin-polarised): from 3.1 min (34 atoms, 560 k-points) to 6.8 min (102 atoms, 40 k-points, cell with vacuum) on 16 vCPUs (AMD EPYC), summing to 22 min.", "Together these used 31 vCPU-hours.", "These runs were for 5 cuts of its faces together."]}}